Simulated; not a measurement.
{"formula": "MnPtSbO6", "space_group": "C2/c", "property": "band gap", "method": {"name": "HSE06, without phonons or spin–orbit coupling, but for the values that name the coupling", "program": "dft", "known_error": "In our tests on 44 magnetic insulators of 3d metals, HSE06 missed the measured gap, mostly an edge of absorption, by 0.7 eV on average, and was usually too wide."}, "notes": ["The least direct gap is taken within one spin.", "HSE06's band edges were sought on its k-mesh, at points where the ground state's bands lie at or near their edges, and where its own levels pointed to a narrower gap. So a place that symmetry doesn't fix is usually taken from those bands, and is only rough.", "HSE06 can hold up moments and open a false gap in a compound that is really a metal, as many with one d electron or a mixed valence are.", "That is with the moments along c, and is only an estimate, since a magnet's band edges may be other states in the two methods.", "Coordinates of k are in the reciprocal axes of the conventional cell.", "The remaining notes are on the crystal's structure and ground state.", "r²SCAN+U can choose the wrong magnetic order, or give one to a crystal that really has none.", "With a U, an order of the d orbitals can distort a crystal far more than it really does."], "caution": "The crystal's structure or ground state is in some doubt; see the notes after the results.", "values": {"band_gap_eV": 1.46, "gap_type": "indirect", "valence_top_at": "near k = (0.04, 1, 0.39)", "conduction_bottom_at": "zone-boundary point k = (0, 1, 0)", "least_direct_gap_eV": 1.58, "least_direct_gap_at": "near k = (0.02, 1, −0.13)", "band_gap_with_spin_orbit_eV": 1.45, "sizes_of_the_largest_moments_within_atomic_spheres_μB": {"Mn": 3.45}}, "structure": {"cell": {"a": 5.242, "b": 8.72, "c": 8.745, "beta": 93.46}, "sites": [["Mn", "4a", 0, 0, 0], ["Pt", "4e", 0, 0.3287, 0.25], ["Sb", "4e", 0, 0.6634, 0.25], ["O", "8f", 0.1462, 0.4972, 0.1301], ["O", "8f", 0.1621, 0.1733, 0.6288], ["O", "8f", 0.1649, 0.1652, 0.1247]], "relaxed_in": "r²SCAN+U (U = 1.7 eV on Mn)", "starting_structure": "a calculated one from the Alexandria database"}, "ground_state": {"method": "r²SCAN+U", "program": "dft", "energy_above_hull_meV_per_atom": 86, "band_gap_eV": 0.09, "band_gap_with_spin_orbit_eV": 0.08, "magnetic_order": "ferromagnetic"}, "notes_on_the_results": {"notes": ["At their nearest, the two edges' k-points lie 0.28 Å⁻¹ apart.", "Both edges belong to the majority spin.", "The gap with spin–orbit coupling is HSE06's, less the 0.01 eV that the coupling takes from the gap in r²SCAN+U on this structure.", "The coupling changes the ground state's gap by at most a third, and on average narrows its direct gaps by under a third of the least one, so the bands are taken not to be inverted by it.", "The remaining notes are on the crystal's structure and ground state.", "The crystal's relaxation began in space group P-31c with 18 atoms in the primitive cell, and didn't keep that symmetry.", "Another structure of this formula, one built by analogy with a form of PtCrSbO₆, in space group Pc, lies 69 meV per atom below the crystal."]}, "run_times": {"this_property": ["HSE06 single point with band energies, 3 runs (18 atoms, 45 k-points, spin-polarised): from 41 s to 57 s (both of those: bands at 11 k-points) on 16 vCPUs (AMD EPYC), summing to 2.4 min."]}}